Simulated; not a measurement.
{"formula": "Tm5Mg24", "space_group": "I-43m", "property": "Bader charges", "method": {"name": "r²SCAN, with Bader's analysis of the density", "program": "our DFT code", "known_error": "In our tests on ten compounds of lanthanides with 4f in the core, our DFT code's charge on the lanthanide was 0.03 to 0.08 e higher than VASP's, and no other element's differed by more."}, "notes": ["Sites are numbered by element in the order of the structure's list, and are given only where an element's atoms differ by 0.05 e or more.", "A Bader charge is not an oxidation state: in a salt it's usually smaller, and in an alloy it also counts how the atoms share the space.", "Our own script averages the atoms' charges, and gives any maximum of the density on a bond between two like atoms of a non-metal or metalloid to those atoms.", "Electrons between the atoms, as in an electride, count as an atom's unless the density has a maximum there.", "The remaining notes are on the crystal's structure and ground state.", "Tm is calculated as trivalent, with its 4f electrons held in the core, so their moment and levels are left out. Its PAW file is pslibrary's, regenerated with an added f projector that was set by agreement with VASP."], "caution": "Some of these results are doubtful; see the notes after them.", "values": {"mean_charges_e": {"Tm": 0.83, "Mg": null}, "charges_of_unlike_sites_e": {"Tm1": 1.01, "Tm2": 0.78}, "mean_basin_volumes_Å3": {"Tm": 24.9, "Mg": 20.2}, "electrons_outside_the_atoms_per_formula_unit": null}, "structure": {"cell": {"a": 11.168}, "sites": [["Tm", "2a", 0, 0, 0], ["Tm", "8c", 0.186, 0.186, 0.186], ["Mg", "24g", 0.0903, 0.0903, 0.719], ["Mg", "24g", 0.1437, 0.1437, 0.4668]], "relaxed_in": "r²SCAN", "starting_structure": "a measured one from the Crystallography Open Database"}, "ground_state": {"method": "r²SCAN", "program": "our DFT code", "energy_above_hull_meV_per_atom": 0, "magnetic_order_without_4f_moments": "none"}, "notes_on_the_results": {"notes": ["The density has maxima away from the nuclei, whose 9.03 electrons per formula unit belong to no atom.", "Some are so faint that a small change of the density could remove them. Mg has +0.20 e with them and about −0.17 without, so its charge is not settled.", "The basins leave out 13% of the cell, where the density is under 0.001 electrons per bohr³ or belongs to no atom."]}, "run_times": {"this_property": ["Our DFT code, r²SCAN single point with Bader charges (29 atoms, 5×5×5 k-mesh): 56 s on 16 vCPUs (AMD EPYC)."]}}